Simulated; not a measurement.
{"formula": "VCr3Ir12", "space_group": "P4/mmm", "property": "magnetocrystalline anisotropy and orbital moments", "method": {"name": "r²SCAN with spin–orbit coupling, in the projected form, by second variation, summed by tetrahedra", "program": "dft", "known_error": "On 20 ferromagnetic metals in our tests, given their measured structures and orders, it had the measured easy direction for 16 and the anisotropy constant within a factor of two for 10, but another order can reverse its sign. r²SCAN has no unique form for spins that can tilt. On 60 random magnets with small cells, in the DFT code but with smearing, older PAW data and coarser k-meshes, the spin–orbit part in its multicollinear form, which we trust less, differed from the projected form's by a median of 21%, and had the other sign for 6. In the projected form, second variation came within 10% of self-consistent runs for 56 of the 58 of those that had both."}, "notes": ["The anisotropy field is 2K/M, the magnetic hardness is √(K/μ₀M²), and the bound on the energy product is for a coercivity as large as that field.", "With so heavy an element, second variation can be a third off a self-consistent result.", "The anisotropy is for 0 K, and includes the dipolar energy. We haven't tested the orbital moments against measurements.", "An element's sites are numbered as they come in the structure.", "The remaining notes are on the crystal's structure and ground state.", "r²SCAN puts the magnetic metals Cr, Fe and Co too low in energy beside many of their compounds, so one that has been made can seem unstable, most of all where that element is among its competing phases.", "r²SCAN can give a metal moments that are too large, or that the real one lacks, and can choose the wrong order."], "values": {"anisotropy_constant_MJ_per_m3": 0.44, "anisotropy_energy_meV_per_magnetic_atom": 0.2, "easy_axis": "c", "direction_is_clear_of_the_k_point_error": true, "anisotropy_field_T": 4.8, "magnetic_hardness_parameter": 3.22, "bound_on_the_energy_product_kJ_per_m3": 11, "spin_magnetisation_T": 0.23, "orbital_moments_μB": {"spins along c": {"V": -0.019, "Cr1": 0.047, "Cr2": 0.053, "Ir1": 0.023, "Ir2": 0.098, "Ir3": 0.087, "Ir4": 0.044, "Ir5": 0.082}, "spins along [110]": {"V": -0.019, "Cr1": 0.048, "Cr2": 0.046, "Ir1": 0.026, "Ir2": 0.08, "Ir3": 0.069, "Ir4": 0.046, "Ir5": 0.09}}}, "structure": {"cell": {"a": 3.809, "c": 15.227}, "sites": [["V", "1a", 0, 0, 0], ["Cr", "1b", 0, 0, 0.5], ["Cr", "2g", 0, 0, 0.2518], ["Ir", "1c", 0.5, 0.5, 0], ["Ir", "1d", 0.5, 0.5, 0.5], ["Ir", "2h", 0.5, 0.5, 0.2496], ["Ir", "4i", 0, 0.5, 0.1239], ["Ir", "4i", 0, 0.5, 0.3746]], "relaxed_in": "r²SCAN", "starting_structure": "a calculated one from the Alexandria database"}, "ground_state": {"method": "r²SCAN", "program": "dft", "energy_above_hull_meV_per_atom": 6, "magnetic_order": "ferromagnetic"}, "notes_on_the_results": {"notes": ["Spin–orbit coupling is added to the collinear state by second variation. In r²SCAN the spin moments within atomic spheres are V 0.28, Cr1 2.42, Cr2 2.35, Ir1 −0.13, Ir2 −0.34, Ir3 −0.27, Ir4 −0.17, Ir5 −0.34 μB. The magnetic atoms are taken to be those of Cr1 and Cr2.", "The easy axis is c. Spins at right angles to it, along [110], cost 0.201 meV per magnetic atom more, so K = 0.44 MJ/m³, to within about 0.13 from the k-points and how they are summed. Within the plane, [110] is easier than a by 0.062 meV per magnetic atom.", "In meV per magnetic atom, the energy along [110] less that along c is made of +0.322 from spin–orbit coupling in second variation with smearing, −0.116 from removing the smearing and −0.005 from the dipolar fields between the atoms (without a sample's shape). Half the change in each element's spin–orbit energy is V +0.002, Cr −0.025, Ir +0.376. That splits what two elements cause together equally between them, and would add up to the first part if second order were exact.", "Orbital moments are means over a site's atoms, projected on orthogonalised (Löwdin) atomic orbitals, in second variation, and positive where parallel to the atom's spin.", "The dipolar part is summed over the spin density of the run without spin–orbit coupling. It leaves out each atom's field on itself, taking an atom to be all the points that lie nearest to it.", "In its projected form, r²SCAN sees the spin density only along the direction that is being tested, so a tilt of the spins away from that direction has no exchange field.", "The finest k-mesh has 5,400 points. The directions' energies are summed on it by tetrahedra, which have no smearing but converge more slowly with the k-mesh. The density, the spin and orbital moments and the elements' shares have a Gaussian smearing of 0.1 eV. The PAW data and the cutoff, of 627 eV, are the defaults of the DFT code."]}, "run_times": {"this_property": ["r²SCAN single point (16 atoms, 200 k-points, spin-polarised): 62 s on 8 vCPUs (Intel Xeon).", "NumPy and SciPy, dipolar sum over the spin density: 13 s on 8 vCPUs (Intel Xeon).", "r²SCAN single point with force-theorem magnetic anisotropy, continued from the converged state, 2 runs (16 atoms, 200 k-points, spin-polarised): 10 min (1,600-point k-mesh for the non-self-consistent bands) and 21 min (5,400-point k-mesh for the non-self-consistent bands) on 8 vCPUs (Intel Xeon).", "Together these used 4.4 vCPU-hours."]}}